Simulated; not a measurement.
{"formula": "C8H20F4O4Te", "space_group": "P2_1", "property": "relaxed structure and formation energy", "method": {"name": "r²SCAN+rVV10", "program": "dft", "known_error": "On molecular and organic crystals with hydrogen in our tests, none with a Hubbard U, it put 14 formation energies 0.1 eV per atom below their measured enthalpies, and made volumes 5% too small, on average. Its competing phases and elements may have used any of our builds. Put on one zero, their energies agreed within 0.13 meV per atom in nine of ten, but about one magnetic run in fifty ended in another state."}, "notes": ["The values with spin–orbit coupling rest on a further run, with no atom moved. All the others leave it out.", "The hull is built from a list of measured and predicted phases of these elements, in the same method. Most of those were relaxed by a learned potential and then loosely by DFT, which in a few left the potential's cell as it was.", "The formation energy leaves out zero-point energy, which matters with so much hydrogen.", "The cohesive energy is relative to free atoms, and not to free molecules.", "An organic compound can lie far above the hull and still keep, since its bonds change only over high barriers.", "The groups are judged by their atoms' distances, and leave out bonds to metals.", "A label such as C1 counts that element's sites, in the structure's order.", "Our list of phases has no other structure of this formula, so none was compared.", "In a crystal of molecules, the gap in r²SCAN+rVV10 was typically 35 to 45% narrower than by G₀W₀ in our tests.", "With spin–orbit coupling a gap in r²SCAN+rVV10 is usually too narrow, so it needn't be nearer the real one than the gap without."], "caution": "Some of these results are doubtful; see the notes after them.", "structure": {"cell": {"a": 7.398, "b": 12.133, "c": 7.892, "beta": 110.62}, "sites": [["C", "2a", -0.002, 0, 0.457], ["C", "2a", 0.1988, 0.0982, 0.7138], ["C", "2a", 0.2262, 0.1177, 0.909], ["C", "2a", 0.2738, 0.4624, 0.0211], ["C", "2a", 0.3079, 0.0233, 0.189], ["C", "2a", 0.271, 0.7209, 0.4012], ["C", "2a", 0.3423, 0.4015, 0.3199], ["C", "2a", 0.4309, 0.3084, 0.4463], ["H", "2a", -0.0391, 0.0777, 0.3829], ["H", "2a", 0.1266, 0.4453, 0.5833], ["H", "2a", 0.0914, 0.1469, 0.9223], ["H", "2a", 0.1171, 0.4573, 0.9877], ["H", "2a", 0.1597, 0.1752, 0.6367], ["H", "2a", 0.1163, 0.9592, 0.4287], ["H", "2a", 0.117, 0.7358, 0.3622], ["H", "2a", 0.1869, 0.0676, 0.2072], ["H", "2a", 0.1888, 0.4079, 0.2991], ["H", "2a", 0.324, 0.5452, 0.0712], ["H", "2a", 0.3121, 0.7206, 0.281], ["H", "2a", 0.3391, 0.1792, 0.9672], ["H", "2a", 0.3111, 0.4458, 0.9021], ["H", "2a", 0.3332, 0.0674, 0.7002], ["H", "2a", 0.4425, 0.0673, 0.2604], ["H", "2a", 0.3667, 0.2298, 0.3859], ["H", "2a", 0.3057, 0.6415, 0.4712], ["H", "2a", 0.3153, 0.9399, 0.2416], ["H", "2a", 0.4053, 0.3193, 0.5741], ["H", "2a", 0.4126, 0.4798, 0.3772], ["O", "2a", 0.049, 0.0189, 0.6463], ["O", "2a", 0.2797, 0.0151, 1.0021], ["O", "2a", 0.3677, 0.3809, 0.1524], ["O", "2a", 0.3666, 0.8084, 0.5193], ["Te", "2a", 0.2587, 0.8257, 0.8298], ["F", "2a", 0.0279, 0.7772, 0.6257], ["F", "2a", 0.085, 0.7986, 0.953], ["F", "2a", 0.3241, 0.6754, 0.8197], ["F", "2a", 0.4436, 0.8062, 0.0779]], "relaxed_in": "r²SCAN+rVV10", "before_relaxation": {"source": "a measured one from the Crystallography Open Database", "space_group": "P2_1", "cell": {"a": 7.587, "b": 12.256, "c": 8.272, "beta": 110.26}, "sites": [["C", "2a", 0.044, 0, 0.4701], ["C", "2a", 0.1994, 0.0932, 0.7281], ["C", "2a", 0.2109, 0.1048, 0.9094], ["C", "2a", 0.2657, 0.4423, 0.0143], ["C", "2a", 0.291, 0.0123, 0.1744], ["C", "2a", 0.2971, 0.7118, 0.416], ["C", "2a", 0.3376, 0.3949, 0.3084], ["C", "2a", 0.4177, 0.3097, 0.4319], ["H", "2a", 0.0029, 0.07, 0.4118], ["H", "2a", 0.051, 0.4441, 0.5828], ["H", "2a", 0.087, 0.1259, 0.9144], ["H", "2a", 0.1302, 0.4299, 0.9815], ["H", "2a", 0.1597, 0.1631, 0.6662], ["H", "2a", 0.1637, 0.9787, 0.4592], ["H", "2a", 0.1682, 0.7008, 0.4131], ["H", "2a", 0.169, 0.0032, 0.1887], ["H", "2a", 0.2017, 0.4019, 0.2884], ["H", "2a", 0.295, 0.5178, 0.0533], ["H", "2a", 0.2956, 0.7285, 0.2996], ["H", "2a", 0.3031, 0.1622, 0.9674], ["H", "2a", 0.3045, 0.4291, 0.9146], ["H", "2a", 0.324, 0.0734, 0.7233], ["H", "2a", 0.3431, 0.084, 0.2185], ["H", "2a", 0.3598, 0.2386, 0.3858], ["H", "2a", 0.3705, 0.6453, 0.4579], ["H", "2a", 0.3771, 0.955, 0.2384], ["H", "2a", 0.3939, 0.3246, 0.5402], ["H", "2a", 0.3988, 0.4654, 0.3531], ["O", "2a", 0.0671, 0.0107, 0.6499], ["O", "2a", 0.2671, 0.0045, 0.9917], ["O", "2a", 0.3648, 0.3689, 0.1514], ["O", "2a", 0.3858, 0.8062, 0.5357], ["Te", "2a", 0.2639, 0.811, 0.8286], ["F", "2a", 0.0471, 0.8525, 0.629], ["F", "2a", 0.0917, 0.7834, 0.9407], ["F", "2a", 0.3234, 0.6635, 0.8139], ["F", "2a", 0.4368, 0.8099, 0.0624]]}}, "values": {"formation_energy_eV_per_atom": -0.598, "energy_above_hull_meV_per_atom": 208, "cohesive_energy_eV_per_atom": 4.0, "band_gap_eV": 4.74, "gap_is_direct": true, "least_direct_gap_eV": 4.74, "density_g_per_cm3": 1.92, "volume_Å3_per_atom": 8.96, "magnetic_order": "none", "formation_energy_with_spin_orbit_eV_per_atom": -0.596, "band_gap_with_spin_orbit_eV": 4.63, "least_direct_gap_with_spin_orbit_eV": 4.65, "covalent_groups_of_non_metals_per_formula_unit": {"C4H10O2": 2, "TeF4": 1}, "dimensions_of_bonding": 0, "is_polar": true, "nearest_neighbours_Å": {"C–H": 1.09, "C–O": 1.42, "Te–F": 1.89}, "neighbours": {"C1, C4, C5 and C6": "3 H at 1.09 to 1.10 Å and 1 O at 1.42 to 1.43 Å", "C2, C3, C7 and C8": "2 H at 1.09 to 1.10 Å (108 to 109° apart), 1 O at 1.42 to 1.43 Å and 1 C at 1.50 Å (O–C–C 107 to 109°)", "H1, H2, H3, H4, H5, H6, H7, H8, H9, H10, H11, H12, H13, H14, H15, H16, H17, H18, H19 and H20": "1 C at 1.09 to 1.10 Å", "O1, O2, O3 and O4": "2 C at 1.42 to 1.43 Å (111 to 113° apart)", "Te": "4 F at 1.89 to 1.98 Å", "F1, F2, F3 and F4": "1 Te at 1.89 to 1.98 Å"}, "lowest_mixture_of_other_formulas": [{"formula": "(H3O)F", "space_group": "Pnma", "share_of_atoms": 0.54, "formation_energy_eV_per_atom": -1.363, "structure_is_from": "the Materials Project"}, {"formula": "CH4", "space_group": "I-43m", "share_of_atoms": 0.27, "formation_energy_eV_per_atom": -0.258, "structure_is_from": "the Materials Project"}, {"formula": "C", "share_of_atoms": 0.162}, {"formula": "Te", "share_of_atoms": 0.027}], "energy_above_that_mixture_meV_per_atom": 208}, "measured": ["The calculation began from the structure of COD 7024893 (Shlykov et al., Dalton transactions, 2010, doi:10.1039/b922474b)."], "notes_on_the_results": {"notes": ["DFT reaches this structure both by itself and after a learned potential has taken the relaxation's first steps. No distortion of lower symmetry was looked for, except any that an order of spins or orbitals brings, so the crystal may be unstable against one.", "The crystal's relaxation moved far from the starting structure.", "Its volume ends 8% smaller than in the measured structure from which it began. The calculation leaves out thermal and zero-point expansion.", "The strongest bonds, judged by their lengths, form separate C₄H₁₀O₂ and TeF₄ groups, and the shortest contact between those is H–H at 2.18 Å. That joins two of one kind of part, and not parts of different kinds. Between atoms other than H it is O–Te at 2.65 Å.", "The formation energy is relative to graphite, H₂ molecules, O₂ molecules, trigonal Te and F₂ molecules.", "No moments survive from a start with parallel spins.", "The band gap is direct, at the zone-boundary point k = (0, 0, 0.5). The conduction bands are as low at the zone-boundary point k = (0.5, 0, 0), to within 0.01 eV. Here k is in the reciprocal axes of the conventional cell."]}, "run_times": {"relaxation_and_ground_state": ["The learned potential PET-MAD, first guess at the structure, which DFT may not use (74 atoms): 84 s on 4 vCPUs (AMD EPYC).", "r²SCAN+rVV10 single point, 3 runs (74 atoms): from 11 s (12 k-points) to 36 s (20 k-points, spin-polarised) on 16 vCPUs, summing to 74 s.", "r²SCAN+rVV10 relaxation, 4 runs (74 atoms): from 16 s (12 k-points, 6 steps) to 2.3 min (20 k-points, 16 steps) on 16 vCPUs, summing to 4.1 min.", "r²SCAN+rVV10 single point with band energies, 2 runs (74 atoms, 20 k-points): 22 s (bands at 33 k-points) and 69 s (bands at 70 k-points) on 16 vCPUs.", "r²SCAN+rVV10+SOC single point with band energies, 2 runs (74 atoms, 12 k-points): 32 s (with a search for the band edges over many further k-points) and 55 s (bands at 13 k-points) on 16 vCPUs.", "Together these used 2.3 vCPU-hours."]}}